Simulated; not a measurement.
{"title": "A matched pair for the selective deposition of Ru: Ru(tmm)(CO)₃, with AcOH as the inhibitor, on oxidised Co and on SiO₂", "precursor": "Ru(tmm)(CO)₃ [tricarbonyl(trimethylenemethane)ruthenium]", "inhibitor": "AcOH [acetic acid]", "co-reactant": "H₂ [hydrogen]", "series": ["Selective deposition: Ru(tmm)(CO)₃ [tricarbonyl(trimethylenemethane)ruthenium], after AcOH [acetic acid], on two surfaces. The first is each member in turn, and the second is amorphous SiO₂ with 4.1 OH per nm²", "Selective deposition: Ru(tmm)(CO)₃ [tricarbonyl(trimethylenemethane)ruthenium], after each inhibitor, on two surfaces. The first is wurtzite CoO(0001) with 5.7 bridging OH per nm² (a model of cobalt's native oxide), and the second is amorphous SiO₂ with 4.1 OH per nm²"], "method": "Plane-wave PAW DFT, on periodic slabs. Learned potentials quenched any glass and proposed the poses and paths, and r²SCAN+rVV10 refined the lowest, so it gives the structures, bond lengths and charges. The other functionals' energies are single points on those structures, with hybrids only where the slab has a gap. A lower pose or path may exist, and only a few sorts of first reaction were searched. On a layer those were up to three sorts at what is left of the surface, and one attack on the inhibitor.", "known_errors": "Such calculations failed our test of whether they predict a measured selectivity. A kinetic rule, which we fixed beforehand, turned their energies into a call of growth on one surface, on the other, or with no selectivity. It was right for 22 of 50 published cases (44%), where always saying “no selectivity” is right for 25. Of the 25 selective cases it got 6 and had 3 backwards, and it called 9 of the other 25 selective. Where all the functionals agreed it was right for 19 of 38. On 24 further cases it got 11, as does that same guess. This tests the slabs, the energies and that rule together, and says nothing of any one energy's accuracy. The simpler comparisons of rates that are given here weren't tested themselves, and neither they nor the methods' agreement should be read as a forecast of whether or where a film grows. Each surface is one small, ideal patch, which is taken to stay as it is. A rate is that of the most reactive site that was found, however scarce, so a face with few such sites can seem as reactive as one with many. Steps, grain boundaries, dirt, later reactions, the precursor's decomposition in the gas and the growth of nuclei are left out, so a ratio of first steps' rates isn't a film's selectivity. This method's transition states missed our check against measurements: r²SCAN+rVV10 put 18 of 19, mostly of small molecules on silicon and metals, lower against the gas than experiments do, and was off by 0.38 eV on average (76% of their mean size, or 3.7 decades in a rate at 250 °C), and rev-vdW-DF2 by 0.30 eV (59%). A second check judged r²SCAN+rVV10's mean errors by pass marks that we fixed beforehand. Its measurements are mostly of small molecules, and its desorptions mostly of weakly bound ones, near 200 K. The 55 free-energy barriers to desorption from metals were 22% off, mostly too high, which passes, but is no better than guessing one value for all (rev-vdW-DF2 was 30% off, mostly too low, and misses). Without Au and Ag r²SCAN+rVV10's error is 32%, which would miss. The 31 on bare oxides and graphite were 18% off, which passes (rev-vdW-DF2 was 29% off, and misses). The 20 prefactors of desorption were 1.5 decades off, mostly too high, which only just passes, but is no better than guessing one value for all. The 16 free-energy barriers to a first reaction on metals were 26% off, mostly too low, which misses (rev-vdW-DF2 was 26% off, mostly too low, and misses). The 14 free-energy barriers to a layer's decomposition on metals were 51% off, mostly too high, which misses, and is no better than guessing one value for all (rev-vdW-DF2 was 50% off, and misses). The worst was four times too high, in a perfect layer that left its fragments no free site, and 3 more layers gave no value. The 10 chances that a precursor reacts at a collision were 4.2 decades off, too high in 8, which misses, and is no better than guessing one value for all (rev-vdW-DF2 was 4.0 decades off, too high in 8, and misses). About half of those references are our estimates from the dose that saturates a face, whereas the calculation is for its best site. The 12 chances that H₂ or CH₄ reacts at a collision with a metal were 1.6 decades off, too high in 12, which passes (rev-vdW-DF2 was 1.0 decades off, too high in 10, and passes). The 43 full layers' densities were 27% off, which misses. On metals the outcome was right for 42 of 43 molecules that react on heating, and 18 of 27 that leave whole, which misses. Another 5 of its slowest cases hadn't ended. No rate was checked for a precursor of Mo, Ru or Hf, on a native oxide, or for any precursor on a layer. On the cobalt oxide, rev-vdW-DF2 and optB88-vdW nearly close the slab's gap (to 0.1 and 0.2 eV, against 0.9 in r²SCAN+rVV10 and 2.6 in HSE06-D3(BJ)), so their values there deserve less trust. For two layers' loss by heat they put the products 0.4 to 1.1 eV (18 to 36%) below r²SCAN+rVV10's, where HSE06-D3(BJ) put them 0.3 eV above. The SiO₂ slab isn't in its lowest form. The values here count from the slab as it was prepared, unless they say otherwise.", "definitions": "Energies are electronic ones, in eV, with no zero-point term. A binding energy, a top and a reaction energy count from the surface and the molecule apart, and are negative where they lie lower. A reaction's top is its highest saddle, or what stands in for one, and its products may lie higher still. Its barrier is that top above the whole molecule's bound state, as it's given. No barrier was searched between that state and the gas or a path's start, so the desorption barrier is taken as the binding's size. A reaction's values are those of the site where its path was followed, and its product may lie lower at another. A table of the fastest reaction's rates takes each method's own fastest at each temperature. But on a layer each reaction's way in from the gas was followed too, and gives the top where it's the harder step. A layer's loss counts from the intact layer, with any co-reactant apart. It's that of one of the better-held molecules, so a weaker one may go sooner, and the last ones later. A method that has no value for it is given r²SCAN+rVV10's in the fates. Those and the uptakes are a freshly dosed layer's, before any co-reactant. A star marks what is bound to the surface, and ·H a molecule or ligand that has taken up a hydrogen.", "rates": {"about": "Rates are by transition-state theory, from each named method's energies on r²SCAN+rVV10's structures, with a value for each temperature. The spread is the range of the methods' logarithms. rev-vdW-DF2 and optB88-vdW are close kin, so their agreement shows little. Gases are ideal, with their translation, rigid rotation, symmetry number and spin. Calculated vibrations are r²SCAN+rVV10's harmonic ones, of the whole molecule and of the surface's light atoms that it engages. A small imaginary one counts as real, and any under 50 cm⁻¹ is raised to that. Vibrations from the clean face are r²SCAN+rVV10's harmonic ones for the same sort of state without the inhibitor, so they leave out any entropy that crowding takes. Estimated vibrations come from a rule of ours, which turns a gas's rigid motions into soft vibrations and is fitted to calculated ones, so their prefactors are only typical ones. On 919 calculated states, most of them outside that fit, it misses the free energy's thermal part by 12% on average (about 13-fold in a rate at 280 °C), and by far more with bulky ligands, so it's shifted to match a like calculated state where there is one. For a bulky precursor that is bonded or reacting on an insulator's layer, that shift instead comes from fits of ours to how tightly its structure is held, made on about 4,000 calculated states. With each face left out in turn, they miss those states' thermal part by 5% on average (about threefold in a rate at 250 °C). They're less sure in the most crowded states, and at a top that is no saddle. Every site is taken to cover 0.2 nm², to match the calculated one, to ignore its neighbours and to trap each molecule that strikes it while it's empty. Desorption follows from that by detailed balance. “At once” marks a constant over kT/h, about 10¹³ s⁻¹, where this theory fails and no spread is given. A reaction's rate is how fast an unreacted site is converted for good, if that were its only reaction. A product can fall back until its by-product leaves, or until a further step uses it up, which is assumed to take a second. Only the time that a site spends unreacted is counted, so a rate can exceed that step's. A reaction with no barrier, whose product lies below the bound molecule, is taken straight from the gas, with no wait as that molecule, so its rate is an upper limit. A layer's group that leaves as a molecule counts as lost only once it's in the gas. The rate includes the wait for a molecule, so it can't exceed the collisions, and methods that all reach that limit may still differ on the barrier. Tunnelling, other conformers and a weakly bound molecule's free gliding are left out, so the spread isn't the whole error. These are single steps on an ideal face, and not rates of growth.", "celsius": [150, 250, 350], "pressures_Pa": {"precursor": 10, "inhibitor": 100, "co-reactant": 100}}, "surfaces": {"oxidised Co": {"is": "wurtzite CoO(0001) with 5.7 bridging OH per nm² (a model of cobalt's native oxide)", "note": "A real native oxide is disordered, has the metal beneath it, and is closer to Co(OH)₂ and rock-salt CoO, whose Co has six bonds. Wurtzite stands in for those because a rock-salt slab had several orbital states within about 0.1 eV, between which repeated runs differed. No Hubbard U is applied to Co.", "slab's_band_edges_from_the_vacuum_eV": {"r²SCAN+rVV10": {"highest_filled": -4.19, "lowest_empty": -3.25}, "HSE06-D3(BJ)": {"highest_filled": -5.26, "lowest_empty": -2.65}}}, "SiO₂": {"is": "amorphous SiO₂ with 4.1 OH per nm²", "note": "This is one patch of 1.5 nm² of one glass, whose sites differ from each other and from other patches'. It has strained small rings, and hollows about 5 Å deep.", "its_form_here": "These are the values of another form of the surface, 0.02 eV below the prepared one in r²SCAN+rVV10, to which it relaxed once a molecule was taken off.", "slab's_band_edges_from_the_vacuum_eV": {"r²SCAN+rVV10": {"highest_filled": -7.92, "lowest_empty": -1.73}, "HSE06-D3(BJ)": {"highest_filled": -8.86, "lowest_empty": -1.55}}}}, "precursor_on_the_clean_surfaces": {"oxidised Co": {"cell": "1.40 nm², 120 atoms before the gas, 1×1 k-points and 540 eV", "whole_molecule": {"held_by": "no bond or hydrogen bond, going by distances", "shortest_distances_Å": {"its H to the face's Co": 2.53}, "bader_charge_of_the_bound_molecule_e": -0.04, "binding_energy_eV": {"r²SCAN+rVV10": -0.68, "optB88-vdW": -0.66, "HSE06-D3(BJ)": -0.67}, "vibrations": "calculated", "desorption": {"log10_prefactor_per_second_at_250_C": 17.1, "log10_rate_constant_per_second": {"r²SCAN+rVV10": [10.3, 11.6, 12.4], "rev-vdW-DF2": ["at once", "at once", "at once"], "optB88-vdW": [10.5, 12.6], "HSE06-D3(BJ)": [10.3, 11.6, 12.5]}}}, "fastest_reaction_by_r²SCAN+rVV10_at_250_C": {"equation": "Ru(tmm)(CO)₃ → C₇H₅O₃Ru* + H*, by C–H scission, and then H₂O leaves to the gas, taking the face's OH with it", "sort": "scission of one of its C–H bonds", "lengths_at_its_top_Å": {"C–H, parting": 1.42, "H–O, forming": 1.23, "C–Co, forming": 2.12}, "barrier_eV": {"r²SCAN+rVV10": 0.91, "rev-vdW-DF2": 0.77, "optB88-vdW": 0.86, "HSE06-D3(BJ)": 0.93, "spread": "0.16 eV (18%)"}, "top_eV": {"r²SCAN+rVV10": 0.23, "rev-vdW-DF2": 0.33, "optB88-vdW": 0.2, "HSE06-D3(BJ)": 0.26, "spread": "0.13 eV (57%)"}, "desorption_barrier_of_the_by_product_eV": {"r²SCAN+rVV10": 1.34, "rev-vdW-DF2": 1.1, "optB88-vdW": 1.15, "HSE06-D3(BJ)": 1.38, "spread": "0.28 eV (21%)"}, "vibrations": "calculated and estimated", "log10_prefactor_per_second_at_250_C": 12.5}, "other_reactions": [{"equation": "O–H* + Ru(tmm)(CO)₃ → O–Ru(CO)₃(tmm·H)*"}, {"equation": "Ru(tmm)(CO)₃ → Ru(tmm)(CO)₂* + CO"}]}, "SiO₂": {"whole_molecule": {"held_by": "1 hydrogen bond between its O and the face's H", "shortest_distances_Å": {"its O to the face's H": 2.04}, "bader_charge_of_the_bound_molecule_e": 0.04, "binding_energy_eV": {"r²SCAN+rVV10": -0.86, "rev-vdW-DF2": -0.73, "optB88-vdW": -1.06, "HSE06-D3(BJ)": -0.93, "ωB97M-V": -0.89, "spread": "0.33 eV (38%)"}, "vibrations": "calculated", "desorption": {"log10_prefactor_per_second_at_250_C": 17.6, "log10_rate_constant_per_second": {"r²SCAN+rVV10": [8.8, 10.5, 11.6], "rev-vdW-DF2": [10.3, 12.7], "optB88-vdW": [6.3, 8.5, 9.9], "HSE06-D3(BJ)": [7.9, 9.8, 11.0], "ωB97M-V": [8.4, 10.2, 11.4]}}}, "fastest_reaction_by_r²SCAN+rVV10_at_250_C": {"equation": "O–H* + Ru(tmm)(CO)₃ → O–Ru(CO)₃(tmm·H)*", "doubts": ["Some of these results are doubtful; see the notes after them."], "sort": "addition of the face's O–H to its tmm ligand and its Ru", "lengths_at_its_top_Å": {"O–H, parting": 1.51, "H–C, forming": 1.3, "Ru–O, forming": 3.41}, "bader_charge_of_the_gas's_atoms_at_its_end_e": 0.73, "barrier_eV": {"r²SCAN+rVV10": 1.03, "rev-vdW-DF2": 0.96, "optB88-vdW": 0.96, "HSE06-D3(BJ)": 1.05, "ωB97M-V": 1.02, "spread": "0.09 eV (9%)"}, "top_eV": {"r²SCAN+rVV10": 0.17, "rev-vdW-DF2": 0.24, "optB88-vdW": -0.1, "HSE06-D3(BJ)": 0.12, "ωB97M-V": 0.13, "spread": "0.34 eV (200%)"}, "vibrations": "calculated", "log10_prefactor_per_second_at_250_C": 12.0, "notes_on_the_results": {"doubts": ["By r²SCAN+rVV10 at 250 °C its product mostly falls back, so its rate rests on the assumed further step, and would be higher if that is quicker.", "Its reaction energy is that of a lower form of the product, to which no way was calculated."]}}, "other_reactions": [{"equation": "Ru(tmm)(CO)₃ → Ru(tmm)(CO)₂* + CO", "doubts": ["Some of these results are doubtful; see the notes after them."], "notes_on_the_results": {"doubts": ["Its saddle is very loose, or another motion's."]}}]}}, "inhibitor_on_the_clean_surfaces": {"oxidised Co": {"cell": "1.40 nm², 120 atoms before the gas, 1×1 k-points and 540 eV", "whole_molecule": {"held_by": "1 hydrogen bond between its H and the face's O and 1 hydrogen bond between its O and the face's H", "shortest_distances_Å": {"its H to the face's O": 1.58, "its O to the face's H": 1.8}, "its_most_stretched_bond": "O–H, by 6%", "bader_charge_of_the_bound_molecule_e": -0.06, "binding_energy_eV": {"r²SCAN+rVV10": -0.83, "rev-vdW-DF2": -0.67, "optB88-vdW": -0.78, "HSE06-D3(BJ)": -0.8, "spread": "0.16 eV (19%)"}, "vibrations": "calculated", "desorption": {"log10_prefactor_per_second_at_250_C": 17.3, "log10_rate_constant_per_second": {"r²SCAN+rVV10": [10.1, 11.2], "rev-vdW-DF2": [10.1, 11.5, 12.5], "optB88-vdW": [8.9, 10.5, 11.6], "HSE06-D3(BJ)": [8.7, 10.3, 11.5]}}}, "fastest_reaction_by_r²SCAN+rVV10_at_250_C": {"equation": "OH* + AcOH → OAc* + H₂O", "doubts": ["Some of these results are doubtful; see the notes after them."], "sort": "condensation of its O–H with the face's O–H group", "reaction_energy_with_the_by_product_in_the_gas_eV": {"r²SCAN+rVV10": -0.94, "rev-vdW-DF2": -0.86, "optB88-vdW": -0.93, "HSE06-D3(BJ)": -0.98, "spread": "0.12 eV (13%)"}, "vibrations": "calculated and estimated", "notes_on_the_results": {"doubts": ["No barrier was found on the path to its product, so its rate is an upper limit."]}}, "log10_rate_of_the_fastest_reaction_per_site_per_second": {"r²SCAN+rVV10": [5.5, 5.5, 5.4], "rev-vdW-DF2": [5.5, 5.5, 5.4], "optB88-vdW": [5.5, 5.5, 5.4], "HSE06-D3(BJ)": [5.5, 5.5, 5.4], "spread": [0.0, 0.0, 0.0]}, "other_reactions": [{"equation": "AcOH → OAc* + H*, by O–H scission", "doubts": ["Some of these results are doubtful; see the notes after them."], "r²SCAN+rVV10": {"reaction_energy_eV": -1.83}, "notes_on_the_results": {"doubts": ["No barrier was found.", "At 250 °C its product mostly falls back.", "Its reaction energy is that of a lower form of the product, to which no way was calculated."]}}]}, "SiO₂": {"whole_molecule": {"held_by": "2 hydrogen bonds between its O and the face's H and 1 hydrogen bond between its H and the face's O", "shortest_distances_Å": {"its O to the face's H": 1.74, "its H to the face's O": 1.82}, "bader_charge_of_the_bound_molecule_e": 0.03, "binding_energy_eV": {"r²SCAN+rVV10": -1.1, "rev-vdW-DF2": -1.05, "optB88-vdW": -1.18, "HSE06-D3(BJ)": -1.12, "ωB97M-V": -1.06, "spread": "0.13 eV (12%)"}, "vibrations": "calculated", "desorption": {"log10_prefactor_per_second_at_250_C": 17.8, "log10_rate_constant_per_second": {"r²SCAN+rVV10": [5.9, 8.2], "rev-vdW-DF2": [6.5, 8.7, 10.1], "optB88-vdW": [4.9, 7.4, 9.0], "HSE06-D3(BJ)": [5.7, 8.0, 9.6], "ωB97M-V": [6.4, 8.6, 10.0]}}}, "fastest_reaction_by_r²SCAN+rVV10_at_250_C": {"equation": "OH* + AcOH → OAc* + H₂O", "sort": "condensation of its O–H with the face's O–H group", "lengths_at_its_top_Å": {"O–H, parting": 1.17, "Si–O, parting": 1.78, "H–O, forming": 1.22, "Si–O, forming": 1.84}, "barrier_eV": {"r²SCAN+rVV10": 1.08, "rev-vdW-DF2": 1.09, "optB88-vdW": 1.15, "HSE06-D3(BJ)": 1.16, "ωB97M-V": 1.15, "spread": "0.08 eV (7%)"}, "top_eV": {"r²SCAN+rVV10": -0.02, "rev-vdW-DF2": 0.04, "optB88-vdW": -0.04, "HSE06-D3(BJ)": 0.04, "ωB97M-V": 0.09, "spread": "0.13 eV"}, "reaction_energy_with_the_by_product_in_the_gas_eV": {"r²SCAN+rVV10": 0.02, "rev-vdW-DF2": 0.08, "optB88-vdW": -0.01, "HSE06-D3(BJ)": 0.03, "ωB97M-V": -0.02, "spread": "0.10 eV"}, "the_same_with_the_product_settled_to_a_lower_form_which_the_rates_do_not_use_eV": {"r²SCAN+rVV10": -0.14, "rev-vdW-DF2": -0.14, "optB88-vdW": -0.2, "HSE06-D3(BJ)": -0.17, "ωB97M-V": -0.16, "spread": "0.06 eV (43%)"}, "vibrations": "calculated", "log10_prefactor_per_second_at_250_C": 12.2}, "log10_rate_of_the_fastest_reaction_per_site_per_second": {"r²SCAN+rVV10": [-0.1, 0.0, 0.0], "rev-vdW-DF2": [-0.7, -0.6, -0.6], "optB88-vdW": [-0.5, 0.1, 0.1], "HSE06-D3(BJ)": [-0.9, -0.6, -0.6], "ωB97M-V": [-1.3, -1.1, -0.9], "spread": [1.2, 1.2, 1.0]}, "other_reactions": [{"equation": "AcOH → OAc* + H*, by O–H scission, opening one of the face's Si–O bonds", "doubts": ["Its top is the highest structure on the lowest way through all that DFT's search calculated, and may be no true saddle.", "Some of these results are doubtful; see the notes after them."], "r²SCAN+rVV10": {"reaction_energy_eV": -0.92}, "notes_on_the_results": {"doubts": ["At 250 °C its product mostly falls back.", "Its top has no imaginary vibration among the atoms that were moved, so it's very flat, or needs more of the face to move."]}}]}}, "inhibitor_layers": {"oxidised Co": {"form": "a layer of C₂H₃O₂ from AcOH, held by O–Co bonds, in place of some of the face's OH (AcOH + OH* → C₂H₃O₂* + H₂O)", "molecules_in_the_cell": 8, "molecules_per_nm2": 5.7, "height_Å": 3.0, "bonds_to_the_face": {"O–Co": {"for_each_molecule": 2.0, "mean_Å": 1.95}}, "widest_opening_from_above_Å": 1.4, "widest_opening_with_one_missing_Å": 4.0, "energy_of_adding_the_first_eV": {"r²SCAN+rVV10": -0.93, "optB88-vdW": -0.92, "HSE06-D3(BJ)": -0.99}, "loss_by_H₂": {"equation": "C₂H₃O₂* + H₂ → AcOH + H*", "doubts": ["Some of these results are doubtful; see the notes after them."], "top_eV": {"r²SCAN+rVV10": 0.81, "rev-vdW-DF2": 0.81, "optB88-vdW": 0.82, "HSE06-D3(BJ)": 0.86, "spread": "0.05 eV (6%)"}, "note": "In r²SCAN+rVV10 its top is crossed far faster than this, and the rate is set by the escape of what leaves.", "reaction_energy_with_the_by_product_adsorbed_eV": {"r²SCAN+rVV10": 0.57, "rev-vdW-DF2": 0.5, "optB88-vdW": 0.53, "HSE06-D3(BJ)": 0.57, "spread": "0.07 eV (12%)"}, "reaction_energy_with_the_by_product_in_the_gas_eV": {"r²SCAN+rVV10": 2.08, "rev-vdW-DF2": 1.48, "optB88-vdW": 1.77, "HSE06-D3(BJ)": 2.03, "spread": "0.60 eV (29%)"}, "vibrations": "calculated", "log10_rate_per_molecule_per_second": {"r²SCAN+rVV10": [-16.4, -11.6], "rev-vdW-DF2": [-9.3, -5.8, -3.6], "optB88-vdW": [-12.7, -8.6, -5.8], "HSE06-D3(BJ)": [-15.8, -11.1, -7.9]}, "notes_on_the_results": {"doubts": ["A stretch of its way has no located saddle, and a higher one may lie there.", "Its saddle is very loose, or another motion's."]}}}, "SiO₂": {"form": "a layer of C₂H₃O₂ from AcOH, held by O–Si bonds, in place of some of the face's OH (AcOH + OH* → C₂H₃O₂* + H₂O)", "molecules_in_the_cell": 5, "molecules_per_nm2": 3.4, "height_Å": 2.2, "bonds_to_the_face": {"O–Si": {"for_each_molecule": 1.0, "mean_Å": 1.65}}, "hydrogen_bonds": {"the face's O–H to its O": {"for_each_molecule": 0.2, "mean_Å": 1.73}}, "share_of_the_face_hidden_from_above": 0.6, "widest_opening_from_above_Å": 4.5, "widest_opening_with_one_missing_Å": 7.0, "face's_protons_left_in_the_cell": {"O–H": 1}, "energy_of_adding_the_first_eV": {"r²SCAN+rVV10": -0.14, "rev-vdW-DF2": -0.14, "optB88-vdW": -0.2, "HSE06-D3(BJ)": -0.17, "ωB97M-V": -0.16, "spread": "0.06 eV (43%)"}, "loss_by_heat": {"equation": "C₂H₃O₂* + H* → AcOH", "doubts": ["Some of these results are doubtful; see the notes after them."], "top_eV": {"r²SCAN+rVV10": 1.04, "rev-vdW-DF2": 0.92, "optB88-vdW": 0.96, "HSE06-D3(BJ)": 1.13, "ωB97M-V": 1.04, "spread": "0.21 eV (20%)"}, "reaction_energy_with_the_by_product_in_the_gas_eV": {"r²SCAN+rVV10": 1.58, "rev-vdW-DF2": 1.35, "optB88-vdW": 1.54, "HSE06-D3(BJ)": 1.57, "ωB97M-V": 1.6, "spread": "0.25 eV (16%)"}, "vibrations": "calculated", "log10_rate_per_molecule_per_second": {"r²SCAN+rVV10": [0.2, 3.3, 5.2], "rev-vdW-DF2": [2.6, 4.8, 6.3], "optB88-vdW": [0.8, 3.9, 5.8], "HSE06-D3(BJ)": [0.0, 2.8, 4.6], "ωB97M-V": [0.0, 3.3, 5.2], "spread": [2.6, 2.0, 1.7]}, "notes_on_the_results": {"doubts": ["The step C₂H₃O₂* + H* → AcOH uses up a cell's 1 remaining acidic H, so by itself it can take at most 1 of its 5 molecules, and only thins the layer.", "The layer is crowded, in that its weakest molecule gains 0.3 eV less than a lone one in r²SCAN+rVV10. Any one molecule's loss can relieve that, so a fast loss may only thin the layer."]}}, "loss_by_H₂": {"equation": "C₂H₃O₂* + H₂ → AcOH + H*", "doubts": ["Some of these results are doubtful; see the notes after them."], "top_eV": {"r²SCAN+rVV10": 1.58, "rev-vdW-DF2": 1.58, "optB88-vdW": 1.64, "HSE06-D3(BJ)": 1.6, "ωB97M-V": 1.76, "spread": "0.18 eV (11%)"}, "reaction_energy_with_the_by_product_in_the_gas_eV": {"r²SCAN+rVV10": 1.15, "rev-vdW-DF2": 1.04, "optB88-vdW": 1.22, "HSE06-D3(BJ)": 1.04, "ωB97M-V": 1.14, "spread": "0.18 eV (16%)"}, "vibrations": "calculated", "log10_rate_per_molecule_per_second": {"r²SCAN+rVV10": [-16.6, -12.8, -10.3], "rev-vdW-DF2": [-16.5, -12.8, -10.2], "optB88-vdW": [-17.3, -13.4, -10.8], "HSE06-D3(BJ)": [-16.8, -13.0, -10.4], "ωB97M-V": [-18.7, -14.5]}, "notes_on_the_results": {"doubts": ["The layer is crowded, in that its weakest molecule gains 0.3 eV less than a lone one in r²SCAN+rVV10. Any one molecule's loss can relieve that, so a fast loss may only thin the layer."]}}}}, "precursor_on_a_full_layer": {"oxidised Co": {"cell": "1.40 nm², with 160 atoms in the slab and its layer, 1×1 k-points and a cutoff of 540 eV", "not_searched": ["The layer leaves no site for addition of the face's O–H to its tmm ligand and its Ru."], "whole_molecule": {"held_by": "no bond or hydrogen bond, going by distances", "shortest_distances_Å": {"its C to an inhibitor's H": 2.58}, "height_of_its_Ru_above_the_undisturbed_layer's_highest_heavy_atom_Å": 3.2, "bader_charge_of_the_bound_molecule_e": 0.0, "binding_energy_eV": {"r²SCAN+rVV10": -0.42, "rev-vdW-DF2": -0.36, "optB88-vdW": -0.56, "HSE06-D3(BJ)": -0.43, "spread": "0.20 eV (48%)"}, "vibrations": "estimated", "desorption": {"log10_rate_constant_per_second": {"r²SCAN+rVV10": ["at once", "at once", "at once"], "rev-vdW-DF2": ["at once", "at once", "at once"], "optB88-vdW": [12.2, "at once", "at once"], "HSE06-D3(BJ)": ["at once", "at once", "at once"]}}}, "fastest_reaction_by_r²SCAN+rVV10_at_250_C": {"equation": "[C₂H₃O₂]* + Ru(tmm)(CO)₃ → [C₂H₃O₂]Ru(tmm)(CO)₂* + CO, where the inhibitor's group is in square brackets", "doubts": ["Some of these results are doubtful; see the notes after them."], "sort": "an attack at a lone pair of the inhibitor's O", "lengths_at_its_top_Å": {"Ru–C, parting": 2.76, "Ru–O, forming": 2.75}, "barrier_eV": {"r²SCAN+rVV10": 2.21, "rev-vdW-DF2": 2.18, "optB88-vdW": 2.07, "HSE06-D3(BJ)": 2.27, "spread": "0.20 eV (9%)"}, "reaction_energy_with_the_by_product_in_the_gas_eV": {"r²SCAN+rVV10": 1.35, "rev-vdW-DF2": 1.38, "optB88-vdW": 1.14, "HSE06-D3(BJ)": 1.35, "spread": "0.24 eV (18%)"}, "desorption_barrier_of_the_by_product_eV": {"r²SCAN+rVV10": 0.12, "rev-vdW-DF2": -0.04, "optB88-vdW": 0.08, "HSE06-D3(BJ)": 0.02, "spread": "0.16 eV (133%)"}, "vibrations": "estimated", "log10_prefactor_per_second_at_250_C": 13.2, "notes_on_the_results": {"doubts": ["Its saddle wasn't followed down to the reactants and the products.", "Other bonds changed too, or an inhibitor was pushed up, and the energies include that."]}}, "log10_rate_of_the_fastest_reaction_per_site_per_second": {"r²SCAN+rVV10": [-22.4, -18.2, -15.3], "rev-vdW-DF2": [-22.9, -18.6, -15.7], "optB88-vdW": [-19.1, -15.5, -13.1], "HSE06-D3(BJ)": [-23.1, -18.8, -15.8], "spread": [4.0, 3.3, 2.7]}}, "SiO₂": {"note": "These take the layer as given, though r²SCAN+rVV10 doesn't show it to stay at 150 or 250 or 350 °C.", "whole_molecule": {"held_by": "no bond or hydrogen bond, going by distances", "shortest_distances_Å": {"its C to an inhibitor's O": 3.03}, "height_of_its_Ru_above_the_undisturbed_layer's_highest_heavy_atom_Å": 0.7, "bader_charge_of_the_bound_molecule_e": 0.01, "binding_energy_eV": {"r²SCAN+rVV10": -0.61, "rev-vdW-DF2": -0.54, "optB88-vdW": -0.8, "HSE06-D3(BJ)": -0.64, "ωB97M-V": -0.66, "spread": "0.26 eV (43%)"}, "vibrations": "estimated", "desorption": {"log10_prefactor_per_second_at_250_C": 17.6, "log10_rate_constant_per_second": {"r²SCAN+rVV10": [11.6, 12.8, "at once"], "rev-vdW-DF2": [12.5, "at once", "at once"], "optB88-vdW": [9.4, 12.0], "HSE06-D3(BJ)": [11.2, 12.4, "at once"], "ωB97M-V": [12.3, "at once"]}}}, "fastest_reaction_by_r²SCAN+rVV10_at_250_C": {"equation": "[C₂H₃O₂]* + Ru(tmm)(CO)₃ → [C₂H₃O₂]Ru(tmm)(CO)₂* + CO, where the inhibitor's group is in square brackets", "doubts": ["Some of these results are doubtful; see the notes after them."], "sort": "an attack at a lone pair of the inhibitor's O", "lengths_at_its_top_Å": {"Ru–C, parting": 2.78, "Ru–O, forming": 2.63}, "barrier_eV": {"r²SCAN+rVV10": 1.86, "rev-vdW-DF2": 1.84, "optB88-vdW": 1.81, "HSE06-D3(BJ)": 1.89, "ωB97M-V": 1.73, "spread": "0.16 eV (9%)"}, "reaction_energy_with_the_by_product_in_the_gas_eV": {"r²SCAN+rVV10": 0.91, "rev-vdW-DF2": 0.96, "optB88-vdW": 0.74, "HSE06-D3(BJ)": 0.88, "ωB97M-V": 0.65, "spread": "0.31 eV (34%)"}, "desorption_barrier_of_the_by_product_eV": {"r²SCAN+rVV10": 0.15, "rev-vdW-DF2": 0.15, "optB88-vdW": 0.23, "HSE06-D3(BJ)": 0.18, "ωB97M-V": 0.17, "spread": "0.08 eV (53%)"}, "vibrations": "estimated", "log10_prefactor_per_second_at_250_C": 13.5, "notes_on_the_results": {"doubts": ["Its saddle wasn't followed down to the reactants and the products."]}}, "log10_rate_of_the_fastest_reaction_per_site_per_second": {"r²SCAN+rVV10": [-15.7, -12.7, -10.7], "rev-vdW-DF2": [-16.3, -13.2, -11.1], "optB88-vdW": [-12.9, -10.5, -8.8], "HSE06-D3(BJ)": [-15.6, -12.6, -10.6]}, "other_reactions": [{"equation": "O–H* + Ru(tmm)(CO)₃ → O–Ru(CO)₃(tmm·H)*", "doubts": ["Some of these results are doubtful; see the notes after them."], "notes_on_the_results": {"doubts": ["At 250 °C its product mostly falls back.", "Its saddle wasn't followed down to the reactants and the products.", "Other bonds changed too, or an inhibitor was pushed up, and the energies include that."]}}]}}, "precursor_on_a_layer_with_one_molecule_missing": {"oxidised Co": {"cell": "1.40 nm², with 155 atoms in the slab and its layer, 1×1 k-points and a cutoff of 540 eV", "whole_molecule": {"held_by": "no bond or hydrogen bond, going by distances", "shortest_distances_Å": {"its H to an inhibitor's O": 2.3}, "height_of_its_Ru_above_the_undisturbed_layer's_highest_heavy_atom_Å": 1.7, "bader_charge_of_the_bound_molecule_e": -0.01, "binding_energy_eV": {"r²SCAN+rVV10": -0.72, "rev-vdW-DF2": -0.57, "optB88-vdW": -0.87, "HSE06-D3(BJ)": -0.68, "spread": "0.30 eV (42%)"}, "vibrations": "estimated", "desorption": {"log10_prefactor_per_second_at_250_C": 17.6, "log10_rate_constant_per_second": {"r²SCAN+rVV10": [10.3, 12.6], "rev-vdW-DF2": [12.1, "at once", "at once"], "optB88-vdW": [8.5, 10.3, 11.4], "HSE06-D3(BJ)": [10.7, 12.1, 12.9]}}}, "fastest_reaction_by_r²SCAN+rVV10_at_250_C": {"equation": "O–H* + Ru(tmm)(CO)₃ → O–Ru(CO)₃(tmm·H)*, where the product has changes beyond this equation (1 C–O bond formed with the face's O)", "doubts": ["Some of these results are doubtful; see the notes after them."], "sort": "addition of the face's O–H to its tmm ligand and its Ru", "lengths_at_its_top_Å": {"O–H, parting": 0.97, "H–C, forming": 2.13, "Ru–O, forming": 2.6}, "barrier_eV": {"optB88-vdW": 1.46, "HSE06-D3(BJ)": 1.87}, "top_eV": {"rev-vdW-DF2": 0.99, "optB88-vdW": 0.59, "HSE06-D3(BJ)": 1.18}, "reaction_energy_eV": {"r²SCAN+rVV10": -0.97, "rev-vdW-DF2": -0.7, "optB88-vdW": -1.06, "HSE06-D3(BJ)": -0.82, "spread": "0.36 eV (37%)"}, "vibrations": "calculated and estimated", "log10_prefactor_per_second_at_250_C": 12.4, "notes_on_the_results": {"doubts": ["Its saddle wasn't followed down to the reactants and the products.", "Other bonds changed too, or an inhibitor was pushed up, and the energies include that."]}}, "log10_rate_of_the_fastest_reaction_per_site_per_second": {"rev-vdW-DF2": [-13.5, -11.1, -9.8], "optB88-vdW": [-8.8, -7.3, -6.7], "HSE06-D3(BJ)": [-15.8, -13.0, -11.1]}, "other_reactions": [{"equation": "Ru(tmm)(CO)₃ → Ru(tmm)(CO)₂* + CO", "doubts": ["Its by-product was started where a simple model of dispersion holds it well, so it may bind more strongly elsewhere on the surface."], "r²SCAN+rVV10": {"reaction_energy_with_the_by_product_in_the_gas_eV": 1.04}}, {"equation": "[C₂H₃O₂]* + Ru(tmm)(CO)₃ → [C₂H₃O₂]Ru(tmm)(CO)₂* + CO, where the inhibitor's group is in square brackets", "doubts": ["Some of these results are doubtful; see the notes after them."], "r²SCAN+rVV10": {"top_eV": 2.16, "reaction_energy_with_the_by_product_in_the_gas_eV": 1.67}, "notes_on_the_results": {"doubts": ["Its saddle wasn't followed down to the reactants and the products.", "Other bonds changed too, or an inhibitor was pushed up, and the energies include that."]}}]}, "SiO₂": {"note": "These take the layer as given, though r²SCAN+rVV10 doesn't show it to stay at 150 or 250 or 350 °C.", "whole_molecule": {"held_by": "no bond or hydrogen bond, going by distances", "shortest_distances_Å": {"its O to an inhibitor's C": 2.84}, "height_of_its_Ru_above_the_undisturbed_layer's_highest_heavy_atom_Å": 0.1, "bader_charge_of_the_bound_molecule_e": 0.0, "binding_energy_eV": {"r²SCAN+rVV10": -0.65, "rev-vdW-DF2": -0.53, "optB88-vdW": -0.79, "HSE06-D3(BJ)": -0.65, "ωB97M-V": -0.69, "spread": "0.26 eV (40%)"}, "vibrations": "estimated", "desorption": {"log10_prefactor_per_second_at_250_C": 17.6, "log10_rate_constant_per_second": {"r²SCAN+rVV10": [11.2, 12.4, "at once"], "rev-vdW-DF2": [12.6, "at once", "at once"], "optB88-vdW": [9.5, 11.0, 12.1], "HSE06-D3(BJ)": [11.1, 12.4, "at once"], "ωB97M-V": [10.6, 12.0, 12.9], "spread": [3.1, null, null]}}}, "fastest_reaction_by_r²SCAN+rVV10_at_250_C": {"equation": "O–H* + Ru(tmm)(CO)₃ → O–Ru(CO)₃(tmm·H)*", "doubts": ["Some of these results are doubtful; see the notes after them."], "sort": "addition of the face's O–H to its tmm ligand and its Ru", "lengths_at_its_top_Å": {"O–H, parting": 1.6, "H–C, forming": 1.23, "Ru–O, forming": 2.99}, "barrier_eV": {"r²SCAN+rVV10": 1.44, "rev-vdW-DF2": 1.32, "optB88-vdW": 1.26, "HSE06-D3(BJ)": 1.42, "ωB97M-V": 1.42, "spread": "0.18 eV (12%)"}, "top_eV": {"r²SCAN+rVV10": 0.79, "rev-vdW-DF2": 0.79, "optB88-vdW": 0.47, "HSE06-D3(BJ)": 0.77, "ωB97M-V": 0.73, "spread": "0.32 eV (41%)"}, "reaction_energy_eV": {"rev-vdW-DF2": -0.29, "optB88-vdW": -0.68, "HSE06-D3(BJ)": -0.39, "ωB97M-V": -0.5}, "vibrations": "calculated and estimated", "log10_prefactor_per_second_at_250_C": 12.5, "notes_on_the_results": {"doubts": ["By r²SCAN+rVV10 at 250 °C its product mostly falls back, so its rate rests on the assumed further step, and would be higher if that is quicker."]}}, "log10_rate_of_the_fastest_reaction_per_site_per_second": {"r²SCAN+rVV10": [-10.7, -10.4, -10.7], "rev-vdW-DF2": [-11.3, -11.0], "optB88-vdW": [-7.0, -8.0, -8.0], "HSE06-D3(BJ)": [-10.5, -10.8, -10.1], "ωB97M-V": [-9.9, -9.8, -8.6]}, "other_reactions": [{"equation": "Ru(tmm)(CO)₃ → Ru(tmm)(CO)₂* + CO", "r²SCAN+rVV10": {"reaction_energy_with_the_by_product_in_the_gas_eV": 1.31}}, {"equation": "[C₂H₃O₂]* + Ru(tmm)(CO)₃ → [C₂H₃O₂]Ru(tmm)(CO)₂* + CO, where the inhibitor's group is in square brackets", "doubts": ["Some of these results are doubtful; see the notes after them."], "r²SCAN+rVV10": {"reaction_energy_with_the_by_product_in_the_gas_eV": 0.98}, "notes_on_the_results": {"doubts": ["Its saddle wasn't followed down to the reactants and the products."]}}]}}, "comparison": {"about": "These are calculated steps on ideal slabs, and no forecast of whether or where a film grows, even where the methods agree. A rule that we built on such steps called 22 of 50 published cases of selective deposition rightly (44%), where always saying “no selectivity” gets 25. What follows comes from the same states as the rates above. The precursor's uptake is how often an empty site gains it for at least a second. Where the bound molecule stays that long, every collision is assumed to count, less any that a calculated saddle before that state turns back. Otherwise it's the collisions times the chance of its likeliest reaction that leaves its central atom there. It has a range where a product can fall back or carry that atom off, or where the whole molecule, if it ignored its neighbours, would fill most sites but leaves within a second, as the further step that uses that state up takes a second or no time. Where r²SCAN+rVV10 has a by-product leave within that second, its calculated exit is the further step, and gives no range. By our own criterion the inhibitor stays where a lone molecule takes the layer's form within 100 s at 100 Pa, and then can't return to the gas within a second. A form that loses an H to a metal, or an acidic one to a bare metallic nitride's N or a metal's adsorbed O (whose hop to the metal is assumed), stays instead unless it's over 0.2 eV uphill in free energy, with that H adsorbed or gone as H₂ at 0.1 Pa, and always where we lack the H's energy. The layer is then taken to be complete, unless heat removes one of its molecules, or takes one over the top of a scission on a metal (other than a β hydrogen's), within a second, which may only thin it, and the precursor then has no rate. Nor has it where a form that wouldn't last crosses such a top, or loses one of two fragments other than H, sooner than it returns to the gas. Otherwise, where no form stays the surface is taken to be clean, though a few molecules may still break there, and where only another form does, whose layer wasn't calculated, the precursor has no rate. A layer is full by our own cut-off on what a further molecule gains, and a missing molecule's site is as it was before the inhibitor came. Further bonds, cross-links and reactions of a molecule's leftover ligands are left out, and only a few sorts of loss were searched. A form that has given off a by-product is assumed not to return, though on a hydroxylated oxide it might, by taking a neighbouring OH's proton.", "the_inhibitor's_fate": {"oxidised Co": {"note": "These leave out its decomposition, which has no calculated rate.", "r²SCAN+rVV10": ["stays", "stays", "stays"], "rev-vdW-DF2": ["stays", "stays", "stays"], "optB88-vdW": ["stays", "stays", "stays"], "HSE06-D3(BJ)": ["stays", "stays", "stays"]}, "SiO₂": {"r²SCAN+rVV10": ["is thinned by heat", "is thinned by heat", "is thinned by heat"], "rev-vdW-DF2": ["is thinned by heat", "is thinned by heat", "is thinned by heat"], "optB88-vdW": ["is thinned by heat", "is thinned by heat", "is thinned by heat"], "HSE06-D3(BJ)": ["stays", "is thinned by heat", "is thinned by heat"], "ωB97M-V": ["is thinned by heat", "is thinned by heat", "is thinned by heat"]}}, "log10_of_the_precursor's_uptake_on_oxidised Co_over_that_on_SiO₂": {"without the inhibitor": {"r²SCAN+rVV10": ["-4.0 to -0.3", "-3.5 to 0.7", "-2.9 to 2.7"], "rev-vdW-DF2": ["-3.5 to -2.3", "-2.0 to -0.3", "-1.0 to 2.5"], "optB88-vdW": ["-6.5 to -3.0", "-4.4 to -0.6", "-3.0 to 1.7"], "HSE06-D3(BJ)": ["-7.6 to -2.9", "-5.3 to -0.7", "-3.7 to 1.7"], "spread": [4.1, 3.3, 2.7]}}, "at_250_C": {"the inhibitor": "By r²SCAN+rVV10, on oxidised Co the inhibitor stays, and on SiO₂ it is thinned by heat. On oxidised Co no rate is given for the layer's loss by heat. On SiO₂ heat removes a better-held molecule of the layer in about 10^-3 s (C₂H₃O₂* + H* → AcOH, +1.6 eV), but that uses up the acidic H, and so only thins it. What that leaves can differ from the calculated gap.", "without the inhibitor": "By r²SCAN+rVV10, on oxidised Co the precursor is taken up by reacting (Ru(tmm)(CO)₃ → C₇H₅O₃Ru* + H*, by C–H scission, and then H₂O leaves to the gas, taking the face's OH with it), at about 10^-7 s⁻¹, or at about 10^-3 s⁻¹ if the product of another path (O–H* + Ru(tmm)(CO)₃ → O–Ru(CO)₃(tmm·H)*), which can fall back, is used up at once. On oxidised Co part of that reaction's way has no calculated top, so the rate may be too high. On oxidised Co that reaction may have an easier way than the one that is given, so the rate may be too low. On SiO₂ the precursor is taken up by reacting (O–H* + Ru(tmm)(CO)₃ → O–Ru(CO)₃(tmm·H)*), at about 10^-4 s⁻¹. Its calculated uptake is left undecided between the two by all 4 methods."}}}